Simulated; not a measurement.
{"material": "Al0.67Sc0.33N with P on 2.08% of the anion sites, stress-free", "wanted": "its permittivity, stiffness and piezoelectric constants", "series": ["Wurtzites with 1 P on anion sites, in a cell of 48 formula units, stress-free: the host changes", "Al0.67Sc0.33N with n P on anion sites, in a cell of 48 formula units, stress-free: the number n changes"], "method": "Plane-wave PAW DFT in our DFT code, at 0 K, in a neutral periodic cell of 48 formula units, Al32Sc16PN47, with a smooth cutoff centred at 570 eV (510 in HSE06). Structures were searched with the learned potential PET-MAD, and relaxed on the forces of r²SCAN+rVV10. The cations are in one fixed quasi-random arrangement. Vacancies and guest anions are on the lowest sites that a search of the stress-free phase found. The cell's a and c are relaxed, and it keeps its hexagonal shape. Values in r²SCAN, PBEsol, LDA and HSE06 are each relaxed again in that functional, on its own lattice. Gaps are between the last filled and the first empty level on four k-points that include Γ, after a search for lower electronic states. Optical permittivities and Born charges are by perturbation theory, on k-points that our DFT code refines. The ions' harmonic response, the stiffness and the Berry phases are by finite differences on the k-point (¼, ¼, ¼), and in HSE06 on those four points.", "definitions": "Permittivities are relative and at fixed strain, stiffnesses are at fixed field, and piezoelectric constants are the proper ones. All are those of one domain, with no part from moving walls, hopping defects or a change of phase. Axis 3 is c, from a cation to the anion that it bonds along c, and the tensors are averaged about it. d33f = e33/C33 and e31f = e31 − e33·C13/C33 are a clamped film's, kt² = e33²/(e33² + ε₀·ε33·C33), and the sound speed is the longitudinal one at open circuit. The effective polar frequency is that at which one vibration with all the Born charges' strength would give the ions' part of the permittivity. The shifts are means along axis 3, for a field or a strain along it, and linearity is tested only there. Coordinations are Hoppe's effective ones.", "known_errors": ["Mean errors of r²SCAN+rVV10 against measurements at room temperature, with marks that were set beforehand: undoped wurtzites' stiffness, 5% on 15 values (mark 10%); undoped wurtzites' piezoelectric constants, 17% on 6 values (mark 20%); undoped wurtzites' static permittivity, 8% on 5 values (mark 15%); AlScN's stiffness, 5% on 14 values (mark 10%) and 8% on 6 changes with doping (mark 50%); AlScN's piezoelectric constants e, 10% on 11 values (mark 20%) and 22% on 2 changes with doping (mark 50%); AlScN's piezoelectric constants d, 13% on 7 values (mark 30%); d33 in wurtzite alloys other than AlScN, 57% on 4 values (mark 30%), which misses; their gain in d33, 37% on 6 changes with doping (mark 50%); AlN alloys' coupling, 36% on 7 values (mark 30%) and 65% on 2 changes with doping (mark 50%), which misses; AlN alloys' sound speed, 6% on 5 values (mark 7%) and 20% on 3 changes with doping (mark 50%); AlN alloys' static permittivity, 19% on 8 values (mark 20%); wurtzites' optical permittivity, 12% on 11 values (mark 10%) and 37% on 5 changes with doping (mark 50%), which misses.", "For AlN and its alloys alone, the sizes were off by these amounts: static permittivity −35 to +15% (9 values); constants e −13 to +24% (14 values); constants d −22 to +28% (9 values); coupling −4 to +94% (7 values); stiffness −16 to +14% (19 values); optical permittivity −6 to −3% (3 values).", "Most alloys' measured values are films' or resonators', and laboratories differ by up to about half, so that error may not all be the method's. Strained films, GaN's piezoelectric constants and hosts other than AlN, GaN and ZnO weren't checked against measurements.", "Against denser k-meshes, in three alloys, the semilocal permittivities, stiffnesses and e33 moved by 0.2% at most, and the shears' e by under 2%.", "In 8 polar cells VASP, along our DFT code's patterns of shifts, differed on average by 12.6% in the ions' part of ε33, 1.2% in e33 and 0.3% in C33.", "In 12 nitride alloys, the standard deviation between two or three quasi-random arrangements was 0 to 8% in e33, 1 to 12% in d33f and 0 to 5% in ε33."], "phases": {"wurtzite": {"static_permittivity_33": {"r²SCAN+rVV10": 13.43, "r²SCAN": 13.44, "PBEsol": 14.47, "LDA": 14.27, "HSE06": 13.26}, "static_permittivity_11": {"r²SCAN+rVV10": 9.64, "r²SCAN": 9.68, "PBEsol": 10.24, "LDA": 10.06, "HSE06": 9.44}, "optical_permittivity_33": {"r²SCAN+rVV10": 5.36, "r²SCAN": 5.33, "PBEsol": 5.89, "LDA": 5.84, "HSE06": 5.08}, "optical_permittivity_11": {"r²SCAN+rVV10": 5.07, "r²SCAN": 5.05, "PBEsol": 5.53, "LDA": 5.49, "HSE06": 4.83}, "e33_C_per_m2": {"r²SCAN+rVV10": 2.45, "r²SCAN": 2.36, "PBEsol": 2.61, "LDA": 2.75, "HSE06": 2.46}, "e31_C_per_m2": {"r²SCAN+rVV10": -0.71, "r²SCAN": -0.68, "PBEsol": -0.73, "LDA": -0.77, "HSE06": -0.69}, "e15_C_per_m2": {"r²SCAN+rVV10": -0.24, "r²SCAN": -0.22, "PBEsol": -0.24, "LDA": -0.25, "HSE06": -0.23}, "d33_pm_per_V": {"r²SCAN+rVV10": 20.1, "r²SCAN": 18.7, "PBEsol": 25.8, "LDA": 27.6, "HSE06": 20.3}, "d31_pm_per_V": {"r²SCAN+rVV10": -7.2, "r²SCAN": -6.7, "PBEsol": -9.2, "LDA": -9.7, "HSE06": -7.2}, "d15_pm_per_V": {"r²SCAN+rVV10": -2.4, "r²SCAN": -2.2, "PBEsol": -2.6, "LDA": -2.6, "HSE06": -2.2}, "d33f_pm_per_V": {"r²SCAN+rVV10": 11.48, "r²SCAN": 10.91, "PBEsol": 13.66, "LDA": 14.1, "HSE06": 11.59}, "e31f_C_per_m2": {"r²SCAN+rVV10": -2.18, "r²SCAN": -2.05, "PBEsol": -2.47, "LDA": -2.68, "HSE06": -2.18}, "thickness_coupling_kt2_percent": {"r²SCAN+rVV10": 19.1, "r²SCAN": 17.8, "PBEsol": 21.7, "LDA": 23.5, "HSE06": 19.5}, "C33_GPa": {"r²SCAN+rVV10": 214, "r²SCAN": 216, "PBEsol": 191, "LDA": 195, "HSE06": 212}, "C11_GPa": {"r²SCAN+rVV10": 307, "r²SCAN": 306, "PBEsol": 290, "LDA": 304, "HSE06": 309}, "C12_GPa": {"r²SCAN+rVV10": 151, "r²SCAN": 147, "PBEsol": 148, "LDA": 158, "HSE06": 149}, "C13_GPa": {"r²SCAN+rVV10": 128, "r²SCAN": 126, "PBEsol": 127, "LDA": 135, "HSE06": 128}, "C44_GPa": {"r²SCAN+rVV10": 100, "r²SCAN": 100, "PBEsol": 94, "LDA": 98, "HSE06": 102}, "sound_speed_along_c_km_per_s": {"r²SCAN+rVV10": 8.85, "r²SCAN": 8.86, "PBEsol": 8.5, "LDA": 8.58, "HSE06": 8.85}, "gap_eV": {"r²SCAN+rVV10": 3.08, "r²SCAN": 3.11, "PBEsol": 2.62, "LDA": 2.55, "HSE06": 3.85}, "lattice_constants_A": {"r²SCAN+rVV10": [3.28, 5.002], "r²SCAN": [3.283, 5.02], "PBEsol": [3.286, 4.984], "LDA": [3.263, 4.93], "HSE06": [3.281, 5.002]}, "what_explains_them_in_r²SCAN+rVV10": {"c_over_a": 1.525, "mean_u": 0.3967, "least_and_most_buckling_of_a_column_A": [0.12, 0.62], "volume_per_cation_site_A3": 23.31, "density_g_per_cm3": 3.372, "by_element": {"Al": {"coordination": 3.9, "bond_A": 1.908, "bader_charge_e": 2.49, "born_charge_11_33_e": [2.64, 2.74], "shift_against_N_pm_per_MV_per_cm": 0.27, "shift_against_N_pm_per_percent_of_strain": 1.04}, "Sc": {"coordination": 4.0, "bond_A": 2.084, "bader_charge_e": 1.88, "born_charge_11_33_e": [3.01, 3.34], "shift_against_N_pm_per_MV_per_cm": 0.48, "shift_against_N_pm_per_percent_of_strain": 2.23}, "N": {"coordination": 3.8, "bond_A": 1.947, "bader_charge_e": -2.29, "born_charge_11_33_e": [-2.79, -2.94]}, "P": {"coordination": 4.1, "bond_A": 2.327, "bader_charge_e": -2.21, "born_charge_11_33_e": [-1.82, -2.74], "shift_against_N_pm_per_MV_per_cm": 0.07, "shift_against_N_pm_per_percent_of_strain": 0.21}}, "largest_shear_stress_that_the_held_shape_leaves_GPa": 1.1, "vacancies'_and_guest_anions'_sites": [{"what": "P", "bonded_sites": ["Al", "Al", "Al", "Sc"]}], "effective_polar_frequency_11_33_per_cm": [604, 481], "ions'_part_of_the_permittivity_33": {"linear": 8.08, "between fields of ±1 MV/cm": 8.05}, "with_the_ions_clamped": {"e33_C_per_m2": -0.49, "C33_GPa": 361}, "ions'_part_of_e33_C_per_m2": {"linear": 2.94, "between strains of ±0.5%": 2.95}}}}, "changes": {"from": "AlN with Sc on 33.3% of the cation sites, stress-free", "the wurtzite phase's static permittivity along c": {"r²SCAN+rVV10": 0.5, "r²SCAN": 0.55, "PBEsol": 0.56, "LDA": 0.51, "HSE06": 0.48, "methods_agree_on_the_sign": "yes"}, "the wurtzite phase's e33, in C/m²": {"r²SCAN+rVV10": -0.07, "r²SCAN": -0.05, "PBEsol": -0.08, "LDA": -0.1, "HSE06": -0.07, "methods_agree_on_the_sign": "yes"}, "the wurtzite phase's d33 with its plane clamped, in pm/V": {"r²SCAN+rVV10": -0.58, "r²SCAN": -0.41, "PBEsol": -0.86, "LDA": -1.19, "HSE06": -0.58, "methods_agree_on_the_sign": "yes"}, "the wurtzite phase's thickness coupling kt², in %": {"r²SCAN+rVV10": -1.9, "r²SCAN": -1.5, "PBEsol": -2.3, "LDA": -2.9, "HSE06": -1.9, "methods_agree_on_the_sign": "yes"}, "the wurtzite phase's C33, in GPa": {"r²SCAN+rVV10": 5, "r²SCAN": 3, "PBEsol": 6, "LDA": 8, "HSE06": 4, "methods_agree_on_the_sign": "yes"}}, "r²SCAN+rVV10_structure_of_the_wurtzite_phase": {"cell_A": [[9.841, 0.0, 0.0], [0.0, 11.363, 0.0], [0.0, 0.0, 10.005]], "fractional_positions": {"Al": "0.9982 0.0096 0.0008; 0.1648 0.2464 0.0008; 0.9975 0.1613 0.2517; 0.9922 0.0078 0.5058; 0.1482 0.2573 0.5037; 0.9937 0.1703 0.7547; 0.1610 0.4152 0.7563; 0.9897 0.6683 0.2612; 0.1380 0.9141 0.2627; 0.9892 0.4959 0.5125; 0.9948 0.6690 0.7469; 0.1534 0.9184 0.7434; 0.3307 0.1904 0.2709; 0.5086 0.4122 0.2606; 0.5137 0.2511 0.5012; 0.3390 0.4967 0.0093; 0.5072 0.7451 0.9993; 0.5346 0.9067 0.2674; 0.5157 0.7459 0.5078; 0.5120 0.9084 0.7406; 0.8308 0.2451 0.0009; 0.6697 0.1610 0.2596; 0.6772 0.9989 0.5069; 0.8323 0.2480 0.5067; 0.6735 0.1643 0.7501; 0.8305 0.4118 0.7527; 0.6608 0.4953 0.9995; 0.8388 0.9205 0.2596; 0.6775 0.5008 0.5083; 0.8301 0.7511 0.5093; 0.6743 0.6659 0.7539; 0.8381 0.9224 0.7494", "Sc": "0.1570 0.4182 0.2392; 0.9934 0.4986 0.9834; 0.1600 0.7567 0.0048; 0.1584 0.7496 0.4908; 0.3333 0.9975 0.9516; 0.4966 0.2515 0.0021; 0.3376 0.9971 0.4824; 0.3279 0.1722 0.7221; 0.5050 0.4186 0.7418; 0.3422 0.6744 0.2414; 0.3315 0.4949 0.4882; 0.3329 0.6687 0.7502; 0.6674 0.9989 0.9985; 0.8304 0.4087 0.2488; 0.8331 0.7570 0.9922; 0.6778 0.6622 0.2479", "N": "0.9939 0.0020 0.1940; 0.1615 0.2396 0.1942; 0.9934 0.1678 0.4435; 0.1430 0.4154 0.4464; 0.9966 0.0088 0.6934; 0.1418 0.2597 0.6917; 0.9982 0.1723 0.9458; 0.1787 0.4109 0.9541; 0.9882 0.5162 0.1895; 0.1489 0.7530 0.2215; 0.9791 0.6556 0.4529; 0.1461 0.9268 0.4495; 0.9959 0.4997 0.7097; 0.1523 0.7557 0.7006; 0.9993 0.6693 0.9327; 0.1467 0.9256 0.9326; 0.5037 0.2499 0.2168; 0.3291 0.1896 0.4649; 0.5210 0.4132 0.4540; 0.3346 0.9844 0.7040; 0.5186 0.2435 0.6897; 0.3211 0.1762 0.9299; 0.4972 0.4255 0.9478; 0.3471 0.4910 0.2078; 0.5180 0.7604 0.1876; 0.3500 0.6755 0.4530; 0.5268 0.9062 0.4553; 0.3174 0.4936 0.6951; 0.5178 0.7470 0.6946; 0.3404 0.6615 0.9695; 0.5085 0.8970 0.9278; 0.6784 0.9999 0.2099; 0.8324 0.2325 0.1913; 0.6718 0.1622 0.4498; 0.8322 0.4111 0.4593; 0.6725 0.0004 0.6975; 0.8325 0.2486 0.6966; 0.6726 0.1704 0.9385; 0.8153 0.4051 0.9445; 0.6569 0.4893 0.1885; 0.8460 0.7631 0.2013; 0.6737 0.6631 0.4561; 0.8377 0.9164 0.4523; 0.6843 0.5077 0.6960; 0.8333 0.7557 0.7026; 0.6611 0.6558 0.9456; 0.8459 0.9301 0.9361", "P": "0.3402 0.9988 0.2056"}}, "run_times": ["one phase's search with PET-MAD, and its r²SCAN+rVV10 relaxations in our DFT code, 2 runs (96 atoms): 552 to 885 s each on 8 vCPUs (Intel Xeon).", "r²SCAN+rVV10 relaxations and responses to fields and strains, for 1 phase, in our DFT code (96 atoms): 1,958 s on 16 vCPUs (Intel Xeon).", "the phases relaxed again in r²SCAN, in our DFT code, with steps from PET-MAD (96 atoms): 42 s on 8 vCPUs (AMD EPYC).", "r²SCAN relaxations and responses to fields and strains, for 1 phase, in our DFT code (96 atoms): 483 s on 16 vCPUs (AMD EPYC).", "the phases relaxed again in PBEsol, in our DFT code, with steps from PET-MAD (96 atoms): 39 s on 8 vCPUs (Intel Xeon).", "PBEsol relaxations and responses to fields and strains, for 1 phase, in our DFT code (96 atoms): 534 s on 16 vCPUs (Intel Xeon).", "the phases relaxed again in LDA, in our DFT code, with steps from PET-MAD (96 atoms): 41 s on 8 vCPUs (AMD EPYC).", "LDA relaxations and responses to fields and strains, for 1 phase, in our DFT code (96 atoms): 352 s on 16 vCPUs (Intel Xeon).", "HSE06 relaxations and responses to fields and strains, for 1 phase, in our DFT code (96 atoms): 12,497 s on 16 vCPUs (Intel Xeon)."]}